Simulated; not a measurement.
{"formula": "URu2Al10", "space_group": "Cmcm", "property": "Mössbauer parameters", "of": {"nucleus": "99Ru"}, "method": {"name": "r²SCAN", "program": "dft", "known_error": "In our tests its isomer shifts missed 11 measured ones by 0.06 mm/s on average, of a range of 1.9."}, "notes": ["The parameters are for atoms at rest. Velocities are for the γ ray of 89.4 keV. The coupling is eQVzz, for the excited level's tabulated quadrupole moment Q of +231 mb (Stone, IAEA, INDC(NDS)-0833, 2021).", "The hyperfine field rests on the calculated magnetic order, leaves out its orbital and dipolar parts, which can be as large, and isn't given as a value. In our tests on two oxides, with parallel spins, it was 0.9 and 2.9 times the measured one.", "The isomer shift is against Ru metal, from the density at the nucleus by a straight line that is fitted to the measured shifts of 11 sites. Four of those are complex ions, which we calculated in salts of our own choice. We haven't compared this nucleus's calculated couplings with measured ones.", "Spin–orbit coupling is left out, which can move the gradients at and beside U. In our tests it moved some heavy elements' by next to nothing, and Bi's in Bi₂Se₃ by over half.", "The gradients are those of the magnetic state, whose order, uneven filling of the orbitals or slight distortion can give a site a gradient or an asymmetry that the structure's symmetry forbids.", "The remaining notes are on the crystal's structure and ground state.", "A partly filled 5f shell has several states in r²SCAN, and a calculation can end in one that is up to 0.1 eV per atom above the lowest, with another gap and another ranking of the magnetic orders. In our tests, r²SCAN's volumes for metals with moments on uranium ran from 4% too small to 7% too large.", "DFT can miss strong correlation in the 5f bands of uranium, so the real states at the Fermi level may be quite different.", "r²SCAN can give a metal moments that are too large, or that the real one lacks, and can choose the wrong order."], "caution": "The crystal's structure or ground state is in some doubt; see the notes after the results.", "values": {"sites": {"Ru": {"isomer_shift_mm_per_s": -0.31, "quadrupole_coupling_mm_per_s": 0.22, "Vzz_1e21_V_per_m2": 2.8, "asymmetry": 0.2, "Vzz_axis": "at 56° to its shortest bond (to Al)", "contact_hyperfine_field_T": null}}}, "structure": {"cell": {"a": 8.999, "b": 10.261, "c": 9.069}, "sites": [["U", "4c", 0, 0.1209, 0.25], ["Ru", "8d", 0.25, 0.25, 0], ["Al", "8e", 0.2251, 0, 0], ["Al", "8f", 0, 0.1583, 0.6005], ["Al", "8f", 0, 0.3769, 0.0513], ["Al", "8g", 0.1503, 0.6304, 0.25], ["Al", "8g", 0.2273, 0.3651, 0.25]], "relaxed_in": "r²SCAN", "starting_structure": "a calculated one from the Materials Project"}, "ground_state": {"method": "r²SCAN", "program": "dft", "energy_above_hull_meV_per_atom": 0, "magnetic_order": "antiferromagnetic"}, "notes_on_the_results": {"notes": ["At Ru the calculation gives a contact hyperfine field of zero.", "By Löwdin's projections, Ru's d orbitals hold 7.65 electrons, and dxy + dx²−y² − (dxz + dyz)/2 − dz² is 0.00, with z along the axis of Vzz. These counts move charge from anions to cations, so they compare only between sites with like neighbours, and to about 0.03 electron. A positive imbalance makes Vzz more positive, but uneven p orbitals, which aren't counted, often outweigh it.", "The remaining notes are on the crystal's structure and ground state.", "The ground state's moments on uranium are the spins alone, without the orbital moments that spin–orbit coupling brings. The real moments on uranium, and their order, may be quite different, and in many such metals they vanish."]}, "run_times": {"this_property": ["r²SCAN single point with electric field gradients, 2 runs (52 atoms, spin-polarised): 2.4 min (72 k-points) and 4.4 min (128 k-points) on 16 vCPUs (AMD EPYC).", "r²SCAN single point (52 atoms, 120 k-points, spin-polarised): 3.2 min on 16 vCPUs (AMD EPYC).", "Together these used 2.7 vCPU-hours."]}}